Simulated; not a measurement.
{"property": "capture of carriers at a defect's level", "host": "β-Si₃N₄", "formula": "Si3N4", "space_group": "P6_3/m", "defect": "an interstitial Ag", "symbol": "Ag_i", "level": "(+1/0)", "series": ["Capture at the levels of Ag_i in β-Si₃N₄", "Capture at the (+1/0) level of Ag_i in β-Si₃N₄, alone and with a neighbouring defect", "Capture at the (+1/0) level of interstitials in β-Si₃N₄", "Capture at the (+1/0) level of interstitial Ag, in several hosts"], "method": "Every value is calculated by DFT, and not measured, in our plane-wave PAW DFT code. Each is under its method's name: the screened hybrid HSE06; DD-r²SCAN, which is r²SCAN with a share of 1/ε∞ = 0.248 of unscreened exact exchange; the middle-range hybrid HISS; or plain r²SCAN, whose gap is too narrow. The cell has 168 sites, on r²SCAN's lattice, with one mean-value k-point and smooth cutoffs centred on 480 eV (HSE06 and HISS) and 510 eV (DD-r²SCAN and r²SCAN). Each charge's start came from a search of many sites, shapes and spins in r²SCAN and HSE06. HSE06 relaxed those starts. To find two states that a downhill path joins, one charge's structure is then given the other charge and relaxed. Each method relaxed both states at those spins, and followed each along the line through the minima, with closed shells kept unpolarised. Lower electronic states were searched for at both minima's structures, and not at the other points. The points take a looser SCF tolerance than the default, which moved a test's energy by under 0.2 meV. Where the carrier leaves its orbital on the defect, the difference of the two curves is extended as a straight line. Levels have Kumagai and Oba's correction (Phys. Rev. B 89, 195205), and count from that method's own band edges. The ions beyond the cell are added, as a second vibration that a point charge displaces, to the relaxation energies, Huang–Rhys factors, light, barriers and cross-sections. Cross-sections follow Alkauskas, Yan and Van de Walle (Phys. Rev. B 90, 075202), on each method's anharmonic curves. All take HSE06's electron–phonon coupling with the bands within 26 meV of the edge, uncorrected for the cell's charge, and a point charge's Sommerfeld factor at HSE06's harmonic mean mass. That analysis is by our own code. There is no spin–orbit coupling, dispersion term, vibrational entropy or narrowing of the gap by vibrations.", "lab_check": {"result": "This kind missed most of the marks that were set before it was compared with measurements. Only its levels passed. The figures are HSE06's, mostly for Si, Ge and GaN, and no gate oxide or silicon nitride was checked.", "levels": "Passed in HSE06 and DD-r²SCAN, and missed in the other two. 55 of 57 were found, and missed by 0.13 eV on average (10% of the gap), and by up to 0.67. DD-r²SCAN's missed by 0.13, HISS's by 0.18 and r²SCAN's by 0.28. Differences within a host missed by 0.14 eV, which is 90% of their mean size, though those over 0.2 eV had the right sign in 93% of pairs. The only three in oxides (Ga₂O₃ and ZnO) were all about 0.4 eV too shallow (34 to 71% of their depth). HSE06's gaps of GaN and AlN are 8% too narrow, and the other hybrids' 5 to 16% too wide. Oxides' gaps may be further off.", "relaxation_energies": "Missed. 20 were too large by 0.17 eV on average (53% of the measured mean), as an offset and not a factor, and the other hybrids' were larger still. In GaN about 0.07 eV of that comes from how the measured ones are defined. Changes within a host were good to 28%, and those over 0.1 eV had the right sign in 96% of pairs. Ten phonon energies were 37% too low, largely as they leave out the ions beyond the cell.", "light": "Missed. All 16 energies were too low, by 0.45 eV on average (17%; DD-r²SCAN's missed by 12% and HISS's by 11%) and by up to 1.3 in ZnO, though changes over 0.2 eV within a host all had the right sign. Ten widths in GaN were within 11% on average, but their order was unreliable.", "cross_sections": "Missed badly. 30 of 44 got a value. The 16 that release under three times their relaxation energy were off by a median factor of 10, and by up to 10⁵. The other 14 were off by a median factor of about 6,000, and by up to 10¹⁰ or more, nearly all too low, as were all 7 at attractive centres.", "barriers": "Missed. The cross-sections' own had a value for only 11, which missed by 0.02 eV on average, or as much as their size. Of the 16 classical barriers on the curves, 8 were under 0.1 eV, and the rest were 0.12 to 2.3 eV. So a high barrier or a small cross-section here doesn't show that the real capture is slow."}, "known_error": "A random sample, of 69 levels of 25 defects, was repeated in HSE06 in a cell about twice as large, at one k-point. In gaps over 2 eV the levels moved by 0.3% of the gap on average, the relaxation energies by 1.5% of their mean and the barriers by 5% of theirs. In narrower gaps those were 1.3%, 7% and 27%, the last mostly in a few cases. Cross-sections typically moved under twofold, but at worst by over 10⁵ (in Ge). By the later, fuller set of those repeats, about one in nine distances between the minima, and one in seven Huang–Rhys factors, moved by 10% or more. Searching 26 crossings in all coordinates changed their barriers by about 20% of their mean, and lowered 5 by over 0.1 eV. In a small cell, VASP's HSE06 repeated 172 sums of the two relaxation energies to 0.3% of their mean in the wider gaps, and to 0.5% in the narrower. In one more it ended in another electronic state, and was 55% higher. A barrier that rests on an extended curve is rough. Searching 47 defects again, with three times the random moves, found a state that was over 0.1 eV lower at 5 of their 154 stable charges (3%), all in oxides.", "definitions": "Q is the mass-weighted distance along the straight line from the higher charge's minimum (x = 0) to the lower's (x = 1). A charge's relaxation energy is its energy at the other's structure above its own minimum. Its phonon energy is from the cell's curvature along Q about that minimum, and its Huang–Rhys factor counts the phonons in its relaxation. A barrier on the curves is the least classical energy at which the two states meet, with the carrier at its band's edge. Tunnelling or a crossing off the line can make a real activation energy far lower, and a repulsive centre's field adds to it. Marcus's is (released − λ)²/4λ, for the mean relaxation energy λ, where the two are within twofold. A capture is inverted if it releases more than the final charge's relaxation energy. Light's energies are vertical ones, between the level and that band's edge. They're given where they lie in the gap and both charges keep the carrier on the defect, and don't show that it glows. A width is at half height, for a Gaussian. It takes one vibration along the line for all those in the cell, and so is narrower than they would give wherever soft and stiff ones both take part. A cross-section is for direct capture by many phonons alone, into one final structure, and is the coefficient over √(3kT/m), with the density-of-states mass. It leaves out capture through excited or hydrogen-like states, other vibrations, Auger capture and light, so a real one can be far larger. The carrier is taken to be in its band, though many oxides trap holes by themselves. A host's atom between the sites, with an empty site beside it, has sometimes just swung aside by about 1 Å, with its bonds whole. A small v is a vacancy.", "band_gap_eV": {"HSE06": 5.77, "DD-r²SCAN": 6.95, "HISS": 6.62, "r²SCAN": 4.99}, "level_above_valence_band_eV": {"HSE06": 4.49, "DD-r²SCAN": 5.19, "HISS": 5.22, "r²SCAN": 3.79}, "distance_between_the_minima_u½Å": {"HSE06": 1.21, "DD-r²SCAN": 1.17, "HISS": 1.16, "r²SCAN": 1.2}, "longest_move_of_an_atom_Å": {"HSE06": 0.14, "DD-r²SCAN": 0.14, "HISS": 0.14, "r²SCAN": 0.14}, "part_of_each_relaxation_energy_from_ions_beyond_the_cell_eV": 0.21, "states": [{"charge": 1, "net_spin_μB": 0, "structure_in_HSE06": "One Ag lies between the sites, with 9 N at 2.39 to 2.82 Å and 3 Si at 2.75 Å. Only an atom's twelve nearest neighbours are counted, and others may be as near as the last.", "relaxation_energy_eV": {"HSE06": 0.87, "DD-r²SCAN": 0.88, "HISS": 0.89, "r²SCAN": 0.85}, "phonon_energy_meV": {"HSE06": 63, "DD-r²SCAN": 66, "HISS": 67, "r²SCAN": 62}, "Huang_Rhys_factor": {"HSE06": 12.0, "DD-r²SCAN": 12.0, "HISS": 12.0, "r²SCAN": 12.0}}, {"charge": 0, "net_spin_μB": 1, "structure_in_HSE06": "One Ag lies between the sites, with 9 N at 2.53 to 2.86 Å and 3 Si at 2.71 Å. Only an atom's twelve nearest neighbours are counted, and others may be as near as the last.", "relaxation_energy_eV": {"HSE06": 0.82, "DD-r²SCAN": 0.84, "HISS": 0.85, "r²SCAN": 0.79}, "phonon_energy_meV": {"HSE06": 60, "DD-r²SCAN": 63, "HISS": 64, "r²SCAN": 59}, "Huang_Rhys_factor": {"HSE06": 12.0, "DD-r²SCAN": 12.0, "HISS": 12.0, "r²SCAN": 11.0}}], "electron_capture": {"reaction": "Ag_i(+1) + e⁻ → Ag_i(0)", "centre": "attractive", "energy_released_eV": {"HSE06": 1.28, "DD-r²SCAN": 1.76, "HISS": 1.41, "r²SCAN": 1.2}, "barrier_rests_on_an_extended_curve_in": "HSE06, DD-r²SCAN and r²SCAN", "barrier_on_the_curves_eV": {"HSE06": 0.07, "r²SCAN": 0.06}, "Marcus's_barrier_eV": {"HSE06": 0.06, "DD-r²SCAN": 0.23, "HISS": 0.08, "r²SCAN": 0.04}, "emitted_light_eV": {"HSE06": 0.46, "DD-r²SCAN": 0.92, "HISS": 0.56, "r²SCAN": 0.41}, "its_width_at_0_K_eV": {"DD-r²SCAN": 0.59}, "absorbed_light_that_frees_the_carrier_eV": {"HSE06": 2.14, "DD-r²SCAN": 2.64, "HISS": 2.3, "r²SCAN": 2.05}, "doubts_on_the_cross_section": "An attractive centre often captures much faster through its hydrogen-like states.", "direct_multiphonon_cross_section_at_300_K_cm²": {"HSE06": 4e-15, "DD-r²SCAN": 1.3e-16, "HISS": 2.2e-15, "r²SCAN": 4.8e-15}, "its_range_among_the_hybrids_in_decades": 1.5, "in_HSE06": {"coupling_eV_per_u½Å": 0.018, "coupling_taken_at": "Ag_i(0)", "Sommerfeld_factor_at_300_K": 14.0, "coefficient_at_300_K_cm³_per_s": 5.6e-08, "cross_section_cm²": {"150 K": 7.3e-15, "450 K": 3.1e-15}, "its_activation_energy_near_300_K_eV": -0.02}}, "hole_capture": {"reaction": "Ag_i(0) + h⁺ → Ag_i(+1)", "centre": "neutral", "energy_released_eV": {"HSE06": 4.49, "DD-r²SCAN": 5.19, "HISS": 5.22, "r²SCAN": 3.79}, "barrier_on_the_curves_eV": {"HSE06": "over 2.5", "DD-r²SCAN": "over 2.5", "HISS": "over 2.5", "r²SCAN": "over 2.5"}, "Marcus's_barrier_eV": {"HSE06": "over 2.5", "DD-r²SCAN": "over 2.5", "HISS": "over 2.5", "r²SCAN": "over 2.5"}, "emitted_light_eV": {"HSE06": 3.62, "DD-r²SCAN": 4.31, "HISS": 4.32, "r²SCAN": 2.94}, "its_width_at_0_K_eV": {"HSE06": 0.61, "DD-r²SCAN": 0.62, "HISS": 0.63, "r²SCAN": 0.6}, "absorbed_light_that_frees_the_carrier_eV": {"HSE06": 5.31, "DD-r²SCAN": 6.03, "HISS": 6.07, "r²SCAN": 4.57}, "doubts_on_the_cross_section": "In HSE06 the capture releases over three times its relaxation energy, where one vibration gives far too little, and other routes usually take over.", "direct_multiphonon_cross_section_at_300_K_cm²": {"HSE06": "under 1e-24", "DD-r²SCAN": "under 1e-24", "HISS": "under 1e-24", "r²SCAN": "under 1e-24"}, "in_HSE06": {"coupling_eV_per_u½Å": 0.063, "coupling_taken_at": "Ag_i(+1)", "Sommerfeld_factor_at_300_K": 1.0}}, "agreement_between_methods": {"the_level_lies": {"in the gap's upper half": "HSE06, DD-r²SCAN, HISS and r²SCAN"}, "the_lower_barrier_on_the_curves_is": {"the electron's": "HSE06, DD-r²SCAN, HISS and r²SCAN"}, "the_electron's_capture_is": {"inverted": "HSE06, DD-r²SCAN, HISS and r²SCAN"}, "the_hole's_capture_is": {"inverted": "HSE06, DD-r²SCAN, HISS and r²SCAN"}, "range_of_λ_among_the_hybrids_as_percent_of_its_mean": 3}, "atoms_in_HSE06": {"orbital_that_takes_the_carrier": "By Löwdin's projections at x = 0.5 and one k-point, which can make like atoms differ, it has 58% on Ag1 (mostly s), and 3% on the half of the atoms that is furthest from the defect.", "bonds_and_near_distances_that_change_most_Å_from_+1_to_0": ["N1–Ag1 2.390 → 2.533", "N2–Ag1 2.390 → 2.532", "N3–Ag1 2.390 → 2.532", "Si2–N5 1.703 → 1.723", "Si1–N4 1.703 → 1.723", "Si3–N6 1.703 → 1.722"], "columns": "atom | place at x = 0, in Å from the defect's middle | move to x = 1, in Å | moments at x = 0 and 1, in μB | Bader charges likewise", "nearest_atoms": ["Ag1 | 0.00 0.00 0.00 | 0.00 0.00 0.00 | 0.00 0.38 | 0.55 0.03", "N1 | -2.38 0.19 0.00 | -0.14 0.01 0.00 | 0.00 0.05 | -2.33 -2.37", "N2 | 1.36 1.97 0.00 | 0.08 0.12 0.00 | 0.00 0.05 | -2.33 -2.37", "N3 | 1.02 -2.16 0.00 | 0.06 -0.13 0.00 | 0.00 0.05 | -2.33 -2.37", "Si1 | -0.23 2.74 0.00 | 0.01 -0.04 0.00 | 0.00 0.03 | 3.18 3.16", "Si2 | -2.25 -1.57 0.00 | 0.03 0.03 0.00 | 0.00 0.03 | 3.18 3.16", "Si3 | 2.49 -1.17 0.00 | -0.04 0.01 0.00 | 0.00 0.03 | 3.18 3.16", "N4 | 0.00 4.42 0.00 | 0.00 -0.02 0.00 | 0.00 0.00 | -2.39 -2.39", "N5 | -3.83 -2.21 0.00 | 0.02 0.01 0.00 | 0.00 0.00 | -2.39 -2.39", "N6 | 3.83 -2.21 0.00 | -0.01 0.01 0.00 | 0.00 0.00 | -2.39 -2.39"]}, "curves_in_HSE06": {"columns": "x | Q in u½Å | the cell's energy in eV above its own minimum, of Ag_i(+1) | of Ag_i(0). Brackets mark a point that the curve leaves out, as one charge's electrons are changing their state there or before it, and a dash one that wasn't obtained.", "points": ["-1.86 | -2.24 | 2.612 | –", "-1.38 | -1.67 | 1.410 | –", "-0.92 | -1.11 | 0.609 | (1.895)", "-0.45 | -0.55 | 0.145 | (1.249)", "0.00 | 0.00 | 0.000 | 0.613", "0.25 | 0.30 | 0.043 | 0.349", "0.50 | 0.60 | 0.169 | 0.156", "0.75 | 0.90 | 0.375 | 0.039", "1.00 | 1.21 | 0.661 | 0.000", "1.47 | 1.78 | 1.406 | 0.141", "1.97 | 2.38 | 2.480 | 0.600", "2.49 | 3.00 | 3.873 | 1.398", "3.03 | 3.66 | 5.650 | 2.597"]}, "host_crystal": {"primitive_cell_Å": ["0.0000 0.0000 -2.9061", "3.8027 -6.5865 0.0000", "-7.6055 0.0000 0.0000"], "supercell_matrix": [[0, 2, 1], [0, 1, -1], [-4, -1, 0]], "nearest_image_Å": 13.2, "means_over_directions_in_r²SCAN": {"optical_permittivity": 4.02, "static_permittivity": 7.75, "mean_longitudinal_optical_phonon_meV": 130}, "masses_of_one_band_and_valley_in_HSE06": {"electron": {"density_of_states": 0.71, "harmonic_mean": 0.47}, "hole": {"density_of_states": 1.0, "harmonic_mean": 0.96}}}, "run_times": ["HSE06 relaxation and search for lower electronic states in our DFT code, 3 runs (169 atoms): 15 to 19 s each on one H200.", "HSE06 in our DFT code: both charges' relaxations, the points of both curves, and the searches for lower electronic states (169 atoms): 104 s on one H200.", "HSE06 relaxation of the perfect supercell, and band edges in the primitive cell, in our DFT code (168 atoms): 27 s on one H200.", "HSE06 electron–phonon couplings with the band edges in our DFT code (169 atoms): 99 s on one H200.", "DD-r²SCAN in our DFT code: both charges' relaxations, the points of both curves, and the searches for lower electronic states (169 atoms): 152 s on one H200.", "DD-r²SCAN relaxation of the perfect supercell, and band edges in the primitive cell, in our DFT code (168 atoms): 17 s on one H200.", "HISS in our DFT code: both charges' relaxations, the points of both curves, and the searches for lower electronic states (169 atoms): 161 s on one H100.", "HISS relaxation of the perfect supercell, and band edges in the primitive cell, in our DFT code (168 atoms): 37 s on one H200.", "r²SCAN in our DFT code: both charges' relaxations, the points of both curves, and the searches for lower electronic states (169 atoms): 383 s on 32 vCPUs (AMD EPYC).", "r²SCAN relaxation of the perfect supercell, and band edges in the primitive cell, in our DFT code (168 atoms): 12 s on 32 vCPUs (AMD EPYC)."]}